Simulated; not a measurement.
{"formula": "C", "space_group": "Fd-3m", "property": "an insulator's onset of absorption, refractive index and limiting solar efficiency", "method": {"name": "an absorption spectrum, starting from the crystal as relaxed in r²SCAN", "program": "dft", "settings": {"gap": "own", "wavelength": 589, "thickness": 500}, "run_in": "r²SCAN", "by_quantity": ["optical gap: r²SCAN with independent particles and r²SCAN's gap, where absorption reaches 1 per μm; by direct transitions alone, 1.53 eV above the indirect gap", "birefringence: r²SCAN with independent particles and r²SCAN's gap, at 589 nm; in size", "birefringence: r²SCAN with independent particles and r²SCAN's gap, at long wavelengths; in size", "electronic permittivity: r²SCAN with independent particles and r²SCAN's gap", "refractive index: r²SCAN with independent particles and r²SCAN's gap, at 589 nm", "refractive index: r²SCAN with independent particles and r²SCAN's gap, at long wavelengths"], "in_general": "Direct transitions are summed as independent particles, usually on r²SCAN's bands, and all are moved by one shift, to the chosen method's least direct gap. Excitons, local fields, phonons and spin–orbit coupling are left out. Abbe numbers are typically a quarter too high, and absorption near the edge is often only half the measured. The DFT code gives the shifted dielectric function and the gap's transitions, from few k-points, since it interpolates by k·p theory. Our own scripts work out the absorption, indices, Kane energy and a film's limiting efficiency under NREL's ASTM G173 spectrum."}, "structure": {"origin_choice": 2, "cell": {"a": 3.56}, "sites": [["C", "8a", 0.125, 0.125, 0.125]], "relaxed_in": "r²SCAN", "starting_structure": "a measured one from the Crystallography Open Database"}, "values": {"photon_energy_at_which_absorption_reaches_1_per_μm_in_eV": "5.9 (by direct transitions alone, 1.53 eV above the indirect gap)", "height_of_the_onset_of_absorption_above_the_band_gap_in_eV": 1.53, "Kane_energy_of_the_transition_across_the_least_direct_gap_in_eV": 17.5, "spread_of_the_onset_of_absorption_between_polarisations_in_eV": 0, "absorption_coefficient_at_589_nm_in_per_μm": 0, "limiting_solar_efficiency_of_a_film_500_nm_thick_in_%": 0, "refractive_index_at_589_nm": 2.43, "refractive_index_at_589_nm_if_that_lies_below_the_direct_gap": 2.43, "long-wave_refractive_index_by_independent_particles": 2.39, "electronic_permittivity_by_independent_particles": 5.7, "birefringence_at_589_nm": 0, "birefringence_at_589_nm_if_that_lies_below_the_direct_gap": 0, "long-wave_birefringence_by_independent_particles": 0, "Abbe_number": 54.3}, "notes_on_the_results": {"notes": ["Optical spectrum by independent particles, in the DFT code with r²SCAN, without excitons, local fields, phonons or spin–orbit coupling. The least direct gap is the same as in r²SCAN, 5.90 eV. The band gap in r²SCAN is 4.36 eV, and without phonons nothing is absorbed between the two.", "The transition across r²SCAN's least direct gap, at Γ, is allowed: its Kane energy 2|p|²/m is 17.50 eV, as a mean over polarisations. Both ends of the gap are degenerate there, and the Kane energy is for one state at one end, summed over those at the other. If their numbers differ, that one state is at the end with fewer.", "Averaged over polarisations, absorption reaches 1 per μm (10⁴ cm⁻¹) at 5.90 eV, which is 1.53 eV above the band gap of 4.36 eV, and 10 per μm at 6.02 eV. At 589 nm (2.10 eV) there is none.", "Up to 13 eV, the mean ε₂ has a peak of 30 at 11.8 eV.", "With the ions held, the mean permittivity is 5.70 in the static limit, for a long-wave index of 2.39. At 589 nm the refractive index is 2.43. The index rises by 0.0263 from 656 to 486 nm, for an Abbe number of 54.3.", "So wide a gap takes little sunlight: a film 500 nm thick would have a limiting efficiency of 0.0%."]}, "run_times": {"this_calculation": ["r²SCAN single point with independent-particle optics, 2 runs (2 atoms, 11×11×11 k-mesh): 1 s (1 k-point for the optics, 4 empty bands) and 5 s (5 empty bands) on 4 vCPUs (Intel Xeon)."]}}